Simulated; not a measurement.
{"formula": "C12H12BrIO2", "space_group": "P-1", "property": "relaxed structure and formation energy", "method": {"name": "r²SCAN+rVV10", "program": "dft", "known_error": "On molecular and organic crystals with hydrogen in our tests, none with a Hubbard U, it put 14 formation energies 0.1 eV per atom below their measured enthalpies, and made volumes 5% too small, on average. Its competing phases and elements may have used any of our builds. Put on one zero, their energies agreed within 0.13 meV per atom in nine of ten, but about one magnetic run in fifty ended in another state."}, "notes": ["The values with spin–orbit coupling rest on a further run, with no atom moved. All the others leave it out.", "The hull is built from a list of measured and predicted phases of these elements, in the same method. Most of those were relaxed by a learned potential and then loosely by DFT, which in a few left the potential's cell as it was.", "The formation energy leaves out zero-point energy, which matters with so much hydrogen.", "The cohesive energy is relative to free atoms, and not to free molecules.", "An organic compound can lie far above the hull and still keep, since its bonds change only over high barriers.", "The groups are judged by their atoms' distances, and leave out bonds to metals.", "A label such as C1 counts that element's sites, in the structure's order.", "Our list of phases has no other structure of this formula, so none was compared.", "In a crystal of molecules, the gap in r²SCAN+rVV10 was typically 35 to 45% narrower than by G₀W₀ in our tests.", "With spin–orbit coupling a gap in r²SCAN+rVV10 is usually too narrow, so it needn't be nearer the real one than the gap without."], "values": {"formation_energy_eV_per_atom": -0.131, "energy_above_hull_meV_per_atom": 215, "cohesive_energy_eV_per_atom": 4.74, "band_gap_eV": 3.62, "gap_is_direct": false, "least_direct_gap_eV": 3.64, "density_g_per_cm3": 2.06, "volume_Å3_per_atom": 11.38, "magnetic_order": "none", "formation_energy_with_spin_orbit_eV_per_atom": -0.131, "band_gap_with_spin_orbit_eV": 3.49, "least_direct_gap_with_spin_orbit_eV": 3.5, "covalent_groups_of_non_metals_per_formula_unit": {"C12H12BrIO2": 1}, "dimensions_of_bonding": 0, "is_polar": false, "nearest_neighbours_Å": {"C–H": 1.08, "C–O": 1.22, "C–C": 1.39, "C–Br": 1.9, "C–I": 2.13}, "neighbours": {"C1, C5, C11 and C12": "1 H at 1.08 Å and 2 C at 1.39 to 1.40 Å (C–C–C 118 to 120°)", "C2": "2 O at 1.22 and 1.34 Å (124° apart) and 1 C at 1.48 Å", "C3": "1 H at 1.09 Å, 1 O at 1.46 Å and 2 C at 1.50 and 1.51 Å", "C4": "1 H at 1.09 Å and 3 C (2 at 1.50 and 1 at 1.51 Å)", "C6": "3 C (2 at 1.40 and 1 at 1.48 Å)", "C7": "3 H at 1.09 Å and 1 C at 1.51 Å", "C8": "1 H at 1.08 Å, 2 C at 1.49 and 1.50 Å (C–C–C 61°) and 1 I at 2.13 Å", "C9": "2 H at 1.08 Å (115° apart) and 2 C at 1.49 and 1.51 Å (C–C–C 60°)", "C10": "2 C at 1.39 Å (122° apart) and 1 Br at 1.90 Å", "H1, H2, H3, H4, H5, H6, H7, H8, H9, H10, H11 and H12": "1 C at 1.08 to 1.09 Å", "O1": "2 C at 1.34 and 1.46 Å (117° apart)", "O2": "1 C at 1.22 Å", "I": "1 C at 2.13 Å", "Br": "1 C at 1.90 Å"}, "lowest_mixture_of_other_formulas": [{"formula": "C", "share_of_atoms": 0.366}, {"formula": "CH4", "space_group": "I-43m", "share_of_atoms": 0.312, "formation_energy_eV_per_atom": -0.258, "structure_is_from": "the Materials Project"}, {"formula": "(H3O)Br·2H2O", "space_group": "Cc", "share_of_atoms": 0.196, "formation_energy_eV_per_atom": -0.978, "structure_is_from": "the Materials Project"}, {"formula": "(H3O)Br", "space_group": "R3m", "share_of_atoms": 0.089, "formation_energy_eV_per_atom": -0.827, "structure_is_from": "the Materials Project"}, {"formula": "I2", "share_of_atoms": 0.036}], "energy_above_that_mixture_meV_per_atom": 215}, "structure": {"cell": {"a": 7.779, "b": 8.811, "c": 10.703, "alpha": 104.25, "beta": 109.77, "gamma": 101.25}, "sites": [["C", "2i", 0.0063, 0.2395, 0.1877], ["C", "2i", 0.0181, 0.3095, 0.4288], ["C", "2i", 0.0412, 0.325, 0.6605], ["C", "2i", 0.0471, 0.8466, 0.3475], ["C", "2i", 0.0901, 0.2083, 0.0925], ["C", "2i", 0.1174, 0.2892, 0.3325], ["C", "2i", 0.2016, 0.4287, 0.8014], ["C", "2i", 0.2082, 0.8865, 0.3027], ["C", "2i", 0.2485, 0.9429, 0.4557], ["C", "2i", 0.2859, 0.2291, 0.1439], ["C", "2i", 0.3149, 0.3142, 0.3818], ["C", "2i", 0.4012, 0.2854, 0.2876], ["H", "2i", 0.0046, 0.167, 0.9801], ["H", "2i", 0.0559, 0.0862, 0.6782], ["H", "2i", 0.0696, 0.6154, 0.3688], ["H", "2i", 0.1465, 0.7781, 0.8495], ["H", "2i", 0.1467, 0.443, 0.8836], ["H", "2i", 0.2109, 0.9772, 0.2508], ["H", "2i", 0.2615, 0.5498, 0.799], ["H", "2i", 0.2831, 0.0735, 0.5086], ["H", "2i", 0.3146, 0.3708, 0.8277], ["H", "2i", 0.3212, 0.878, 0.5197], ["H", "2i", 0.4014, 0.3544, 0.4942], ["H", "2i", 0.446, 0.6968, 0.6751], ["O", "2i", 0.1263, 0.3125, 0.5571], ["O", "2i", 0.1443, 0.6811, 0.6066], ["I", "2i", 0.3194, 0.7043, 0.215], ["Br", "2i", 0.397, 0.1717, 0.0134]], "relaxed_in": "r²SCAN+rVV10", "before_relaxation": {"source": "a measured one from the Crystallography Open Database", "space_group": "P-1", "cell": {"a": 7.832, "b": 9.039, "c": 10.822, "alpha": 105.98, "beta": 108.67, "gamma": 100.36}, "sites": [["C", "2i", 0.0084, 0.2353, 0.1888], ["C", "2i", 0.0125, 0.3048, 0.4267], ["C", "2i", 0.0327, 0.3211, 0.6569], ["C", "2i", 0.0546, 0.844, 0.3518], ["C", "2i", 0.095, 0.2072, 0.0951], ["C", "2i", 0.1141, 0.2846, 0.3321], ["C", "2i", 0.1926, 0.4224, 0.7963], ["C", "2i", 0.2112, 0.8804, 0.3042], ["C", "2i", 0.2514, 0.938, 0.4566], ["C", "2i", 0.2866, 0.2283, 0.1447], ["C", "2i", 0.3086, 0.3089, 0.3796], ["C", "2i", 0.3958, 0.2814, 0.2864], ["H", "2i", 0.0248, 0.1744, 0.9997], ["H", "2i", 0.0327, 0.0912, 0.6627], ["H", "2i", 0.0639, 0.6236, 0.363], ["H", "2i", 0.1208, 0.7786, 0.8437], ["H", "2i", 0.1451, 0.4375, 0.8689], ["H", "2i", 0.2088, 0.9649, 0.2636], ["H", "2i", 0.246, 0.5253, 0.7937], ["H", "2i", 0.2765, 0.0523, 0.5042], ["H", "2i", 0.2879, 0.3686, 0.8144], ["H", "2i", 0.3212, 0.8845, 0.5123], ["H", "2i", 0.3802, 0.344, 0.4749], ["H", "2i", 0.4746, 0.7019, 0.6818], ["O", "2i", 0.1179, 0.3065, 0.5533], ["O", "2i", 0.1445, 0.682, 0.6046], ["I", "2i", 0.3195, 0.6984, 0.2156], ["Br", "2i", 0.4021, 0.1795, 0.0152]]}}, "measured": ["Measured at 143 K: a = 7.832 Å, b = 9.039 Å, c = 10.822 Å, α = 105.98°, β = 108.67° and γ = 100.36° (Journal of Organic Chemistry, 2004; COD 4021089). The relaxed volume is 4.5% smaller. In the measured cell, the relaxed fractional coordinates put every atom but H within 0.08 Å of its measured place, and every H within 0.23 Å. A measured place of H is often rough, above all where it was found with X-rays, which hardly see H and put it too near the atom that it is bonded to."], "notes_on_the_results": {"notes": ["DFT reaches this structure both by itself and after a learned potential has taken the relaxation's first steps. No distortion of lower symmetry was looked for, except any that an order of spins or orbitals brings, so the crystal may be unstable against one.", "The strongest bonds, judged by their lengths, form separate C₁₂H₁₂O₂IBr groups, and the shortest contact between those is H–O at 2.17 Å. Between atoms other than H it is C–O at 3.12 Å.", "The formation energy is relative to graphite, H₂ molecules, O₂ molecules, solid I₂ and solid Br₂.", "No moments survive from a start with parallel spins.", "The band gap is indirect, from a point near k = (0.11, 0.54, −0.34) to a point near k = (0.17, 0.17, −0.44). The least direct gap lies at a point near k = (0.15, 0.17, −0.38). Here k is in the reciprocal axes of the conventional cell."]}, "run_times": {"relaxation_and_ground_state": ["The learned potential PET-MAD, first guess at the structure, which DFT may not use (56 atoms): 22 s on 4 vCPUs (Intel Xeon).", "r²SCAN+rVV10 single point, 3 runs (56 atoms): from 10 s (12 k-points) to 25 s (18 k-points, spin-polarised) on 16 vCPUs, summing to 49 s.", "r²SCAN+rVV10 relaxation, 3 runs (56 atoms): from 26 s (72 k-points, 2 steps) to 41 s (18 k-points, 15 steps) on 16 vCPUs (AMD EPYC), summing to 95 s.", "r²SCAN+rVV10 single point with band energies, 3 runs (56 atoms, 18 k-points): from 9 s (bands at 15 k-points) to 37 s (bands at 84 k-points) on 16 vCPUs, summing to 82 s.", "r²SCAN+rVV10+SOC single point with band energies, 2 runs (56 atoms, 12 k-points): 24 s (bands at 14 k-points) and 27 s (with a search for the band edges over many further k-points) on 16 vCPUs (AMD EPYC).", "Together these used 75 vCPU-minutes."]}}